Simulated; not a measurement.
{"formula": "BiIrO4", "space_group": "C2/c", "property": "relaxed structure and formation energy", "method": {"name": "r²SCAN", "program": "The DFT code, and the DFT code for spin–orbit coupling, in r²SCAN's locally collinear form", "known_error": "On oxides and halides in our tests, it missed measured formation enthalpies by 0.07 eV per atom and volumes by 1% on average. Its competing phases and elements may have used any of our builds. Put on one zero, their energies agreed within 0.13 meV per atom in nine of ten, but about one magnetic run in fifty ended in another state."}, "notes": ["The hull is built from a list of measured and predicted phases of these elements, in the same method. Most of those were relaxed by a learned potential and then loosely by DFT, which in a few left the potential's cell as it was.", "In our tests the cohesive energies of 22 transition metals missed by 0.4 eV per atom on average, and a compound carries its elements' errors in proportion.", "Without spin–orbit coupling, which lowers free atoms of Tl, Pb, Bi and Po, the cohesive energy is too high.", "A label such as O1 counts that element's sites, in the structure's order.", "The formation energy is relative to rhombohedral Bi, fcc Ir and O₂ molecules.", "Without a U, r²SCAN can turn an insulating oxide or halide with moments into a metal.", "The magnetic orders were compared without spin–orbit coupling, which is strong on Ir, and can change which is lowest.", "r²SCAN can give a metal moments that are too large, or that the real one lacks, and can choose the wrong order."], "caution": "Some of these results are doubtful; see the notes after them.", "values": {"formation_energy_eV_per_atom": -1.035, "energy_above_hull_meV_per_atom": 7, "cohesive_energy_eV_per_atom": 4.5, "band_gap_eV": 0.0, "states_at_fermi_level_per_eV_per_atom": 0.28, "unenhanced_sommerfeld_coefficient_mJ_per_K2_per_mol_of_atoms": 0.66, "density_g_per_cm3": 10.45, "volume_Å3_per_atom": 12.32, "magnetic_order": "antiferromagnetic", "kind_of_order_is_decided_in_this_method": true, "net_moment_μB_per_formula_unit": 0.0, "formation_energy_with_spin_orbit_eV_per_atom": -0.984, "band_gap_with_spin_orbit_eV": 0.0, "states_at_fermi_level_with_spin_orbit_per_eV_per_atom": 0.31, "dimensions_of_bonding": 3, "is_polar": false, "nearest_neighbours_Å": {"Ir–O": 1.94, "Bi–O": 2.16}, "neighbours": {"Bi": "8 O (4 at 2.16 to 2.28 and 4 at 2.79 to 2.86 Å)", "Ir": "6 O (2 at 1.94, 2 at 1.95 and 2 at 1.98 Å) [IrO₆ octahedron, angles 82 to 98°]", "O1": "1 Ir at 1.94 Å and 2 Bi at 2.16 and 2.28 Å", "O2": "2 Ir at 1.95 and 1.98 Å (133° apart) and 2 Bi at 2.79 and 2.86 Å"}, "shortest_distances_of_other_pairs_Å": {"Bi–Ir": 3.59, "Bi–Bi": 3.61, "Ir–Ir": 3.61}, "lowest_mixture_of_other_formulas": [{"formula": "Bi3Ir3O11", "space_group": "Pn-3", "share_of_atoms": 0.944, "formation_energy_eV_per_atom": -1.102, "structure_is_from": "the Materials Project"}, {"formula": "O2", "space_group": "C2/m", "share_of_atoms": 0.056, "formation_energy_eV_per_atom": -0.028, "structure_is_from": "the Materials Project"}], "energy_above_that_mixture_meV_per_atom": 7}, "structure": {"cell": {"a": 11.894, "b": 4.845, "c": 5.355, "beta": 106.62}, "sites": [["Bi", "4e", 0, 0.2502, 0.25], ["Ir", "4c", 0.25, 0.25, 0], ["O", "8f", 0.0962, 0.4065, 0.9656], ["O", "8f", 0.1874, 0.05, 0.6735]], "relaxed_in": "r²SCAN", "before_relaxation": {"source": "a calculated one from the Open Quantum Materials Database", "space_group": "C2/c", "cell": {"a": 11.942, "b": 4.845, "c": 5.351, "beta": 106.58}, "sites": [["Bi", "4e", 0, 0.2452, 0.25], ["Ir", "4c", 0.25, 0.25, 0], ["O", "8f", 0.0949, 0.4046, 0.9636], ["O", "8f", 0.1862, 0.0533, 0.6685]]}}, "notes_on_the_results": {"notes": ["DFT reaches this structure both by itself and after a learned potential has taken the relaxation's first steps. No distortion of lower symmetry was looked for, except any that an order of spins or orbitals brings, so the crystal may be unstable against one.", "The values with spin–orbit coupling rest on a further run, with no atom moved and the spins started along c. All the others leave it out. In our tests on four compounds of Pb, formation energies lay 0.12 eV per atom below measured enthalpies on average without the coupling, and 0.03 below with it. The states vary steeply with energy near the Fermi level, so their average can be far from the density at that level itself.", "The states at the Fermi level are averaged over about 0.1 eV. Its bands overlap so little that this average may be what gives it most of them, so they and the Sommerfeld coefficient are only rough.", "Through its 8 O, Bi shares edges with 4 Bi and 4 Ir, and corners with 4 Ir. Through its 6 O, Ir shares edges with 4 Bi, and corners with 4 Bi and 4 Ir (Ir–O–Ir 133°).", "Another structure of this formula, one from Alexandria in space group P2_1/c, lies 22 meV per atom above the crystal.", "It has no gap, as the valence and conduction bands overlap, by at least 0.09 eV.", "With spin–orbit coupling it has no gap, as the valence and conduction bands overlap by at least 0.08 eV. Without it there is none, as they overlap by at least 0.09 eV. The two overlaps come from different k-points, so a change in them needn't all be the coupling's.", "With the coupling, single spins ended up to 62° from their starting order and axis, so its changes include that.", "With spin–orbit coupling, Ir's spin density can point many ways within each atom, and r²SCAN has no unique form for that. The run with it takes the locally collinear form, which follows the spin's direction at each point. The gap and Ir's spin can depend strongly on that choice, and on the code. The projected form, which is the DFT code's default and takes only the spin along one axis, tends to give narrower gaps, and the multicollinear form wider ones. None is known to be the most accurate. We haven't tested this form's energies or densities of states against another code."]}, "run_times": {"relaxation_and_ground_state": ["The learned potential PET-MAD, first guess at the structure, which DFT may not use (12 atoms): 12 s on 4 vCPUs (AMD EPYC).", "r²SCAN single point, 3 runs (12 atoms): from 10 s to 11 s (both of those: 60 k-points, spin-polarised) on 4 vCPUs (AMD EPYC), summing to 31 s.", "r²SCAN single point, 20 runs (spin-polarised): from 6 s (12 atoms, 196 k-points, light settings) to 98 s (48 atoms, 160 k-points) on 16 vCPUs (AMD EPYC), summing to 8.6 min.", "r²SCAN relaxation, 7 runs (spin-polarised): from 10 s (12 atoms, 120 k-points, 6 steps) to 94 s (48 atoms, 72 k-points, 7 steps) on 16 vCPUs (AMD EPYC), summing to 4.9 min.", "r²SCAN single point with band energies, 3 runs (24 atoms, 320 k-points, spin-polarised): from 46 s (bands at 15 k-points) to 2.0 min (bands at 225 k-points) on 16 vCPUs (AMD EPYC), summing to 3.8 min.", "r²SCAN single point with band energies (24 atoms, 81 k-points, bands at 11 k-points, with the density of states on a finer mesh, spin-polarised): 2.0 min on 16 vCPUs (Intel Xeon).", "r²SCAN+SOC single point with band energies (24 atoms, 81 k-points, bands at 11 k-points, with a search for the band edges over many further k-points, with the density of states on a finer mesh): 8.4 min on 16 vCPUs (Intel Xeon).", "Together these used 7.4 vCPU-hours."]}}